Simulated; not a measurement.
{"formula": "C19H15O2P", "space_group": "P-1", "property": "effective masses", "method": {"name": "r²SCAN+rVV10 without spin–orbit coupling or phonons, as the bare bands' conductivity masses, averaged over each edge's carriers at 300 K", "program": "The DFT code and BoltzTraP2 26.3.1"}, "notes": ["A carrier's mass is the harmonic mean over directions.", "The distance to the next band is the least at one k-point, among the states within 0.1 eV of the edge.", "A density-of-states mass gives the effective density of states at 300 K, and can lie under the conductivity mass where a band isn't parabolic.", "Values are capped at 50 mₑ. A heavier mass is only rough, and the interpolation's noise can make it far too light.", "Coordinates of k are in the reciprocal axes of the conventional cell.", "The remaining notes are on the crystal's structure and ground state.", "In a crystal of molecules, the gap in r²SCAN+rVV10 was typically 35 to 45% narrower than by G₀W₀ in our tests."], "values": {"electron_mass_mₑ": 12, "electron_masses_by_direction_mₑ": {"at 8° from a": 5.6, "at 23° from the normal to the ac plane": 24, "at 16° from [01−1]": 33}, "electron_density_of_states_mass_mₑ": 9.2, "effective_density_of_conduction_states_at_300_K_per_cm3": 7e+20, "conduction_bottom_at": "zone-boundary point k = (0.5, −0.5, 0)", "distance_to_the_next_conduction_band_eV": 0.08, "hole_mass_mₑ": 5.4, "hole_masses_by_direction_mₑ": {"at 2° from a": 2.1, "at 18° from c": 16, "at 15° from the normal to the ac plane": "over 50"}, "hole_density_of_states_mass_mₑ": 6.3, "effective_density_of_valence_states_at_300_K_per_cm3": 3.9e+20, "valence_top_at": "zone-boundary point k = (−0.5, 0.5, 0.5)", "distance_to_the_next_valence_band_eV": 0.01}, "structure": {"cell": {"a": 5.461, "b": 10.669, "c": 13.043, "alpha": 92.66, "beta": 100.91, "gamma": 102.17}, "sites": [["C", "2i", 0.0225, 0.4691, 0.1736], ["C", "2i", 0.0143, 0.73, 0.5179], ["C", "2i", 0.0398, 0.0879, 0.7736], ["C", "2i", 0.028, 1.0132, 0.1667], ["C", "2i", 0.0756, 0.8067, 0.2273], ["C", "2i", 0.1116, 0.548, 0.2695], ["C", "2i", 0.1431, 0.3711, 0.15], ["C", "2i", 0.13, 0.7901, 0.6174], ["C", "2i", 0.1454, 0.7423, 0.4354], ["C", "2i", 0.2016, 0.514, 0.9028], ["C", "2i", 0.2117, 1.0102, 0.1063], ["C", "2i", 0.2615, 0.8051, 0.1674], ["C", "2i", 0.3116, 0.5179, 0.3407], ["C", "2i", 0.3491, 0.348, 0.2206], ["C", "2i", 0.3277, 0.9061, 0.1068], ["C", "2i", 0.3794, 0.8631, 0.6355], ["C", "2i", 0.3992, 0.8126, 0.4557], ["C", "2i", 0.4301, 0.4204, 0.317], ["C", "2i", 0.5156, 0.8719, 0.5551], ["H", "2i", 0.0659, 0.9067, 0.8345], ["H", "2i", 0.0226, 0.7806, 0.6796], ["H", "2i", 0.0731, 0.314, 0.0752], ["H", "2i", 0.1825, 0.3242, 0.4966], ["H", "2i", 0.1866, 0.086, 0.7282], ["H", "2i", 0.2608, 0.0882, 0.0582], ["H", "2i", 0.3553, 0.725, 0.1679], ["H", "2i", 0.2888, 0.0725, 0.4305], ["H", "2i", 0.3805, 0.5741, 0.4159], ["H", "2i", 0.4443, 0.2735, 0.2011], ["H", "2i", 0.4696, 0.913, 0.712], ["H", "2i", 0.4554, 0.5943, 0.0238], ["H", "2i", 0.4715, 0.9029, 0.0603], ["H", "2i", 0.5047, 0.8227, 0.3927], ["H", "2i", 0.4108, 0.598, 0.6266], ["P", "2i", 0.0425, 0.3233, 0.6953], ["O", "2i", 0.2921, 0.4177, 0.8981], ["O", "2i", 0.3, 0.611, 0.9753]], "relaxed_in": "r²SCAN+rVV10", "starting_structure": "a measured one from the Crystallography Open Database"}, "ground_state": {"method": "r²SCAN+rVV10", "program": "dft", "energy_above_hull_meV_per_atom": 211, "magnetic_order": "none"}, "notes_on_the_results": {"notes": ["The conduction band comes within 0.02 eV of its bottom at the zone-boundary point k = (−0.5, 0.5, 0.5) too.", "Holes, whose edge lies at the zone-boundary point k = (−0.5, 0.5, 0.5): 2.09 mₑ at 2° from a, 16.1 at 18° from c and 59 at 15° from the normal to the ac plane, with a harmonic mean of 5.38. Their density-of-states mass, with all bands and valleys, is 6.28 mₑ. At the edge's own wavevector, the next band lies 0.08 eV lower. Among the states within 0.1 eV of the edge, that vertical distance falls to about 0.01 eV.", "The remaining notes are on the crystal's structure and ground state.", "Its volume ends 9% smaller than in the measured structure from which it began. The calculation leaves out thermal and zero-point expansion."], "on_the_method": {"known_error": "We have no test on crystals of molecules or on bands as narrow as its electrons' and holes', whose masses depend strongly on the functional, and whose real carriers often hop as small polarons."}}, "run_times": {"this_property": ["r²SCAN+rVV10 single point with band energies, 5 runs (74 atoms, 18 k-points): from 8 s (bands at 1 k-point) to 1.9 min (bands at 290 k-points) on 16 vCPUs (Intel Xeon), summing to 5.0 min.", "BoltzTraP2, band interpolation and Boltzmann transport (74 atoms, 4 bands, 301 irreducible k-points): 2 s on 4 vCPUs (Intel Xeon).", "Together these used 80 vCPU-minutes."]}}